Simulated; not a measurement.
{"formula": "RaYbAgSe3", "space_group": "Cmcm", "property": "electric field gradients and quadrupole couplings", "method": {"name": "r²SCAN+rVV10", "program": "dft", "known_error": "In our tests on 74 crystals, none a known magnet or with a U, 83 quadrupole couplings lay typically 10% from the measured ones, but small ones can be far off, and in four salts with nearly degenerate d orbitals Fe's Mössbauer splittings were mostly 1.6 to 3 times too large."}, "notes": ["The gradients are for atoms at rest. Vzz is the tensor's principal value of largest size. A site's number counts its element's sites in the structure's order.", "Spin–orbit coupling is left out, which can move the gradients at and beside Yb. In our tests it moved some heavy elements' by next to nothing, and Bi's in Bi₂Se₃ by over half.", "We haven't compared a gradient at Ra with measurement, so the known error doesn't cover it.", "The gradients are those of the magnetic state, whose order, uneven filling of the orbitals or slight distortion can give a site a gradient or an asymmetry that the structure's symmetry forbids. Where it makes a site's atoms differ, the largest is given.", "The remaining notes are on the crystal's structure and ground state.", "One compound that might be among its lowest competing phases, RaYb₂Se₄ (structure by analogy, space group Pnma, with 28 atoms in its primitive cell), went uncalculated, so the energy above the hull may be too low.", "Nearly all the compounds of Ra from which the hull is built are copies of like elements' compounds, so a missing competing phase is likelier than usual.", "r²SCAN binds trivalent Yb too weakly, by about 0.6 eV for each Yb atom beyond its usual error, and divalent YbCl₂ by 0.4, in our tests against measurement. It also puts Yb's filled 4f levels too high, which narrows the gap of a compound of divalent Yb or closes it.", "r²SCAN+rVV10 can give a metal moments that are too large, or that the real one lacks, and can choose the wrong order."], "caution": "Some of these results are doubtful; see the notes after them.", "structure": {"cell": {"a": 4.265, "b": 14.44, "c": 10.643}, "sites": [["Ag", "4c", 0, 0.4671, 0.25], ["Ra", "4c", 0, 0.7498, 0.25], ["Yb", "4a", 0, 0, 0], ["Se", "4c", 0, 0.0726, 0.25], ["Se", "8f", 0, 0.3661, 0.0473]], "relaxed_in": "r²SCAN+rVV10", "starting_structure": "a guess, made by putting other elements into another crystal's structure, with its cell estimated from like compounds, by learned potentials and a fit to DFT's volumes"}, "values": {"sites": {"Ag": {"Vzz_1e21_V_per_m2": -2.62, "asymmetry": 0.32, "Vzz_axis": "along c"}, "Ra": {"Vzz_1e21_V_per_m2": 5.01, "asymmetry": 0.29}, "Yb": {"Vzz_1e21_V_per_m2": null}, "Se1": {"Vzz_1e21_V_per_m2": 9.07, "asymmetry": 0.64}, "Se2": {"Vzz_1e21_V_per_m2": 10.7, "asymmetry": 0.55}}}, "ground_state": {"method": "r²SCAN+rVV10", "program": "dft", "energy_above_hull_meV_per_atom": 0, "magnetic_order": "antiferromagnetic"}, "notes_on_the_results": {"notes": ["In 10²¹ V/m², Vzz comes out as +4.38 (asymmetry 0.98) at Yb. That isn't given as a value, since the f shell may be partly filled, and this calculation can't be relied on for which of its orbitals are filled.", "By Löwdin's projections, Ag's d orbitals hold 9.80 electrons, and dxy + dx²−y² − (dxz + dyz)/2 − dz² is 0.00, with z along the axis of Vzz. These counts move charge from anions to cations, so they compare only between sites with like neighbours, and to about 0.03 electron. A positive imbalance makes Vzz more positive, but uneven p orbitals, which aren't counted, often outweigh it.", "At Ra, Se1 and Se2, a coarser mesh of k-points may change the gradient by up to a quarter, or by 0.04 × 10²¹ V/m² where it is small.", "Where the asymmetry is near 1, Vzz's sign and axis say little.", "The remaining notes are on the crystal's structure and ground state.", "In its magnetic order, a distortion shifts atoms by up to 0.04 Å, which is averaged out in the structure that is given.", "With an open 4f shell on Yb, the crystal may really have a gap: in our tests r²SCAN left none in NaYbS₂, to which HSE06 gave 2.2 eV.", "Spin–orbit coupling takes the ground state's density of states at the Fermi level from 0.46 to 0.56 per eV per atom."]}, "run_times": {"this_property": ["r²SCAN+rVV10 single point with electric field gradients, 2 runs (24 atoms, spin-polarised): 7.1 min (144 k-points) and 27 min (320 k-points) on 16 vCPUs (AMD EPYC).", "r²SCAN+rVV10 single point (24 atoms, 144 k-points, spin-polarised): 4.2 min on 16 vCPUs (AMD EPYC).", "Together these used 10 vCPU-hours."]}}